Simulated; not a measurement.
{"formula": "Eu2O3", "space_group": "P-3m1", "property": "relaxed structure and formation energy", "method": {"name": "r²SCAN", "program": "dft", "known_error": "On oxides and halides in our tests, it missed measured formation enthalpies by 0.07 eV per atom and volumes by 1% on average. Its competing phases and elements may have used any of our builds. Put on one zero, their energies agreed within 0.13 meV per atom in nine of ten, but about one magnetic run in fifty ended in another state."}, "notes": ["A learned potential took the relaxation's first steps, and DFT finished it. No distortion of lower symmetry was looked for, except any that an order of spins or orbitals brings, so the crystal may be unstable against one.", "The hull is built from a list of measured and predicted phases of these elements, in the same method. Most of those were relaxed by a learned potential and then loosely by DFT, which in a few left the potential's cell as it was.", "A label such as O1 counts that element's sites, in the structure's order.", "A real form can lie above another if it is made at high pressure or temperature. DFT can also misrank two forms, as r²SCAN puts rutile above anatase, and hcp Co above bcc.", "r²SCAN puts Eu's filled 4f levels too high, which narrows the gap of a compound of divalent Eu or closes it, and its volume can be 5% too small. It also binds trivalent Eu too weakly, by about 0.6 eV for each Eu atom beyond its usual error, in our test against measurement.", "Beside the open 4f shell of trivalent Ce, Eu or Yb, the gap in r²SCAN usually opens at the 4f levels, and was 4 to 8 times too narrow in our tests on five oxides.", "r²SCAN can choose the wrong magnetic order, or give one to a crystal that really has none."], "caution": "Some of these results are doubtful; see the notes after them.", "structure": {"cell": {"a": 3.765, "c": 5.84}, "sites": [["Eu", "2d", "1/3", "2/3", 0.2438], ["O", "1a", 0, 0, 0], ["O", "2d", "1/3", "2/3", 0.6494]], "relaxed_in": "r²SCAN", "before_relaxation": {"source": "a calculated one from the Materials Project", "space_group": "P-3m1", "cell": {"a": 3.788, "c": 5.821}, "sites": [["Eu", "2d", "1/3", "2/3", 0.2424], ["O", "1a", 0, 0, 0], ["O", "2d", "1/3", "2/3", 0.6511]]}}, "values": {"formation_energy_eV_per_atom": -3.111, "energy_above_hull_meV_per_atom": 26, "cohesive_energy_eV_per_atom": 5.69, "band_gap_eV": 0.17, "gap_is_direct": false, "least_direct_gap_eV": 0.19, "density_g_per_cm3": 8.15, "volume_Å3_per_atom": 14.34, "magnetic_order": "ferromagnetic", "kind_of_order_is_decided_in_this_method": true, "net_moment_μB_per_formula_unit": 12.0, "dimensions_of_bonding": 3, "is_polar": false, "nearest_neighbours_Å": {"Eu–O": 2.26}, "neighbours": {"Eu": "7 O (3 at 2.26, 1 at 2.37 and 3 at 2.60 Å) [1 more O at 3.47 Å]", "O1": "6 Eu at 2.60 Å", "O2": "4 Eu (3 at 2.26 and 1 at 2.37 Å)"}, "shortest_distances_of_other_pairs_Å": {"Eu–Eu": 3.58}, "lowest_mixture_of_other_formulas": [{"formula": "Eu3O4", "space_group": "Pnma", "share_of_atoms": 0.525, "formation_energy_eV_per_atom": -3.175, "structure_is_from": "the Materials Project"}, {"formula": "Eu7O12", "space_group": "R-3", "share_of_atoms": 0.475, "formation_energy_eV_per_atom": -2.883, "structure_is_by_analogy": true}], "energy_above_that_mixture_meV_per_atom": -74}, "measured": ["Measured on Eu2O3 (cubic, Ia-3): band gap 4.3 eV.", "Measured on Eu2O3 (cubic, Ia-3): band gap 4.9 eV (powder, O K-edge XANES and K-alpha XES).", "Measured on Eu2O3 (Ia-3): band gap 4.5 eV.", "Measured on Eu2O3 (monoclinic, C2/m): cohesive energy 5.69 eV per atom (atomization enthalpy at 298 K, thermochemical cycle).", "Measured on Eu2O3 (body-centred cubic, Ia-3): density 7.42 g/cm³.", "Measured on Eu2O3 (cubic, Ia-3): density 7.27 g/cm³.", "Measured on Eu2O3 (Ia-3): density 7.3 g/cm³ (X-ray density).", "Measured on Eu2O3 (Ia-3): formation enthalpy -1651.4 kJ/mol (298 K).", "Measured on Eu2O3 (cubic D5_3, Ia-3): formation enthalpy -1662.7 kJ/mol (298.15 K).", "Measured on Eu2O3 (Ia-3): formation enthalpy -1652 kJ/mol (298 K).", "Measured on Eu2O3 (Ia-3): volume 16.05 Å³/atom (diffraction)."], "notes_on_the_results": {"notes": ["Through its 7 O, Eu shares edges with 12 Eu, and corners with 3 Eu.", "The formation energy is relative to distorted bcc Eu (antiferromagnetic in r²SCAN) and O₂ molecules.", "The crystal lies 26 meV per atom above another structure of this formula, a measured one (COD 2300536) in space group Ia-3. That structure has a formation energy of −3.137 eV per atom and 16.0 Å³ per atom, and is listed with 40 atoms in its primitive cell. On its own mesh of k-points, that structure's gap is zero in r²SCAN (a full calculation may find another magnetic order, and a gap that differs by about 1 eV).", "The relaxed crystal is itself among the listed phases, one from the Materials Project, and the Materials Project or the COD lists a sample in its space group.", "Its Eu has a moment of about 6 μB, which marks it as trivalent, or nearly so. The real trivalent ion has no moment in its ground state, since its orbital moment, which is left out here, cancels its spin. r²SCAN also puts its one empty majority-spin 4f level at or just above the Fermi level, which closes any real gap or makes it far too narrow.", "The band gap is indirect, from Γ to A. Both edges of the gap belong to the majority spin. The least direct gap within one spin lies at Γ."]}, "run_times": {"relaxation_and_ground_state": ["r²SCAN single point, 12 runs (spin-polarised): from 6 s (5 atoms, 288 k-points, light settings) to 18 s (10 atoms, 400 k-points) on 4 vCPUs (AMD EPYC), summing to 2.3 min.", "r²SCAN relaxation (5 atoms, 288 k-points, spin-polarised, 6 steps): 14 s on 4 vCPUs (AMD EPYC).", "r²SCAN single point with band energies, 2 runs (5 atoms, 800 k-points, spin-polarised): 16 s (bands at 12 k-points) and 21 s (bands at 190 k-points) on 4 vCPUs (AMD EPYC).", "Together these used 13 vCPU-minutes."]}}